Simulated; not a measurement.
{"formula": "TlBr", "space_group": "Pm-3m", "property": "Bader charges", "method": {"name": "r²SCAN+rVV10, with Bader's analysis of the density", "program": "our DFT code", "known_error": "In our tests on over 100 crystals, our DFT code's and VASP's mean charges of an element differed by 0.01 e in the median, and by about 0.3 e at most, in perchlorates, where our DFT code's match a calculation with all the electrons."}, "notes": ["A Bader charge is not an oxidation state: in a salt it's usually smaller, and in an alloy it also counts how the atoms share the space.", "Our own script averages the atoms' charges, and gives any maximum of the density on a bond between two like atoms of a non-metal or metalloid to those atoms.", "The values leave out spin–orbit coupling.", "The remaining notes are on the crystal's structure and ground state.", "Without spin–orbit coupling, the gap in r²SCAN+rVV10 of a halide of Tl or Pb is typically about 10% too narrow.", "With spin–orbit coupling a gap in r²SCAN+rVV10 is usually too narrow, so it needn't be nearer the real one than the gap without."], "values": {"mean_charges_e": {"Tl": 0.67, "Br": -0.67}, "mean_basin_volumes_Å3": {"Tl": 28.8, "Br": 32.7}}, "structure": {"cell": {"a": 3.946}, "sites": [["Tl", "1a", 0, 0, 0], ["Br", "1b", 0.5, 0.5, 0.5]], "relaxed_in": "r²SCAN+rVV10", "starting_structure": "a measured one from the Crystallography Open Database"}, "ground_state": {"method": "r²SCAN+rVV10", "program": "our DFT code", "energy_above_hull_meV_per_atom": 0, "magnetic_order": "none"}, "run_times": {"this_property": ["Our DFT code, r²SCAN+rVV10 single point with Bader charges (2 atoms, 686 k-points): 3 s on 4 vCPUs (AMD EPYC)."]}}